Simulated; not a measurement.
{"material": "amorphous Hf₅₃Zr₄₇ oxide", "family": "optical oxide films and glasses", "design": {"base": "Hf", "second": "Zr", "second_percent": 47, "third": null, "third_percent": 0, "fourth": null, "fourth_percent": 0}, "nominal_atomic_percent": {"Hf": 17.67, "O": 66.67, "Zr": 15.67}, "method": "One cell of this glass, which learned potentials quenched from the melt and DFT then relaxed. One cell's values scatter about the glass's. Springs kept the hot anions from pairing. So fast a quench leaves more disorder than a real glass has, and the composition may really crystallise or unmix. VASP then calculated the cells in r²SCAN+rVV10 at one k-point, without spin. A cell counts as relaxed if no force is over 0.15 eV/Å. A learned potential proposes how the ions follow a strain or a field, and directions in which it slides are pinned. That can leave one cell's modulus a fifth too high. The moduli are Voigt's averages, an upper bound. Neighbours are counted within 1.32 times the cation's usual distance to its three nearest anions, and their means are over the cations. The mean bond length averages each kind of bond's median. The formation energy is from the elements' crystals and molecules, whose runs had their own cutoff and k-meshes, with no correction. The electrons' responses are plain r²SCAN's. The spectrum is of independent electrons on a finer mesh, with the empty bands raised by HSE06's shift. Tauc's line is fitted where α is 30,000 to 200,000 per cm, and no gap is given where it ends well below the cells' lowest transitions. The index is at 633 nm, from ε∞ in a finite field, with that spectrum's dispersion.", "check_against_measurements": {"summary": "Against measurements on dense films and bulk glasses of oxides and oxynitrides, this method's mean error, and its root-mean-square error in a change, were: density 1% low and 5% (45 cases); Young's modulus 18% low and 21% (29 cases); index 1% high and 3% (34 cases); dielectric constant κ 3% low and 37% (76 cases); Tauc gap 13% low and 23% (31 cases, and 1 with no value). Over amorphous materials of all sorts, they were 1% high and 2% for 50 bond lengths, and 1% high and 13% for 53 coordination numbers. No formation energy or thermal conductivity was compared.", "properties": {"density": {"bar": "met", "least_change_taken_as_resolved": "12%"}, "Young's modulus": {"bar": "missed, with an error in a change of 21% (23% among films), against a bar of 11% and 64% for predicting no change", "least_change_taken_as_resolved": "26%"}, "refractive index": {"bar": "missed, with an error in a change of 4.1% among films, against a bar of 3.5% and 19% for predicting no change", "least_change_taken_as_resolved": "7%"}, "dielectric constant κ": {"bar": "missed, with an error in a change of 37% (45% among films), against a bar of 15% and 90% for predicting no change", "least_change_taken_as_resolved": "57%"}, "Tauc gap": {"bar": "missed, with an error in a change of 23%, against a bar of 9% and 39% for predicting no change", "least_change_taken_as_resolved": "26%"}, "mean bond length": {"bar": "missed, with an error in a change of 2.7% among films, against a bar of 2% and 22% for predicting no change", "least_change_taken_as_resolved": "4%"}, "mean coordination number": {"bar": "missed, with an error in a change of 13% (15% among films), against a bar of 10% and 69% for predicting no change", "least_change_taken_as_resolved": "17%"}}}, "known_limit": "In the comparison with measurements, five of nine films with much La or Zr had a calculated κ of 1.6 to 1.8 times the measured one, though two of LaLuO₃ had a third too little. So a rise in κ that comes from adding either may not be real.", "atoms_in_the_cell": {"Hf": 18, "O": 68, "Zr": 16}, "density_g_per_cm3": 7.678, "youngs_modulus_gpa": 143.307, "mean_coordination": 6.441, "mean_bond_length_angstrom": 2.109, "formation_energy_ev_per_atom": -3.704, "static_dielectric_constant": 22.764, "refractive_index": 2.152, "tauc_gap_ev": 5.122, "bulk_modulus_gpa": 149.304, "shear_modulus_gpa": 53.472, "electronic_dielectric_constant": 4.486, "hse06_gap_between_levels_at_gamma_ev": 5.097, "failures": [], "structure_from_the_learned_potential": {"cubic_cell_side_angstrom": 10.794, "positions_angstrom": {"Hf": [[8.045, 5.674, 1.871], [6.318, 7.601, 7.42], [3.054, 8.514, 7.291], [3.06, 9.354, 3.727], [5.857, 7.521, 0.344], [4.004, 5.771, 5.382], [2.376, 8.228, 0.302], [10.463, 3.415, 1.298], [0.587, 7.016, 5.541], [6.396, 7.579, 4.162], [3.601, 1.817, 5.596], [0.465, 0.148, 4.748], [0.706, 10.088, 8.673], [0.891, 3.592, 4.806], [8.942, 5.061, 6.923], [4.773, 4.93, 1.742], [6.217, 3.554, 4.661], [9.379, 8.653, 3.192]], "O": [[0.28, 7.075, 3.54], [6.567, 5.07, 0.486], [5.899, 6.811, 9.275], [4.283, 8.883, 0.475], [3.823, 5.926, 3.294], [9.759, 3.1, 7.594], [6.989, 5.656, 7.331], [5.046, 9.053, 3.837], [4.961, 4.244, 9.052], [5.136, 0.416, 5.649], [2.796, 7.671, 9.199], [7.742, 1.444, 7.969], [9.76, 9.08, 1.289], [1.238, 9.845, 10.748], [4.417, 1.717, 7.62], [1.912, 2.87, 6.526], [2.533, 7.961, 5.235], [9.371, 1.643, 0.78], [10.388, 1.994, 4.965], [1.987, 5.417, 4.883], [7.996, 7.135, 0.359], [8.908, 5.34, 8.94], [2.612, 3.516, 9.523], [4.453, 3.793, 5.727], [10.375, 8.997, 4.972], [7.592, 3.024, 10.098], [2.577, 10.229, 8.207], [7.831, 3.627, 5.939], [1.463, 6.375, 0.489], [0.573, 1.353, 8.937], [10.518, 4.99, 5.686], [9.633, 7.032, 6.684], [10.365, 8.012, 9.518], [7.839, 8.753, 8.329], [9.522, 10.629, 9.683], [4.798, 2.183, 3.83], [3.436, 1.092, 0.219], [5.697, 0.781, 9.658], [1.452, 10.386, 2.926], [2.218, 2.198, 4.028], [10.267, 0.018, 6.783], [7.502, 9.339, 3.459], [2.457, 10.709, 5.3], [5.046, 2.909, 0.881], [7.648, 10.591, 6.128], [6.62, 0.788, 1.824], [1.106, 1.918, 1.521], [9.878, 5.474, 0.993], [7.352, 1.745, 4.412], [5.095, 9.245, 7.819], [3.457, 6.195, 7.334], [10.548, 3.572, 10.093], [7.497, 8.043, 5.806], [6.425, 4.095, 2.729], [4.992, 7.518, 5.885], [2.936, 4.078, 1.851], [6.724, 9.365, 0.148], [9.857, 10.785, 3.211], [0.977, 8.478, 7.214], [1.12, 5.358, 8.583], [0.56, 4.282, 2.931], [4.105, 6.199, 0.293], [8.353, 6.868, 3.428], [6.056, 6.787, 2.21], [2.506, 7.987, 2.32], [6.019, 5.591, 4.719], [4.16, 0.129, 2.556], [8.663, 3.678, 2.171]], "Zr": [[1.822, 5.967, 2.651], [1.001, 3.218, 8.317], [3.202, 5.571, 9.213], [4.291, 2.344, 9.58], [10.559, 6.055, 9.951], [8.645, 8.891, 10.303], [9.229, 1.871, 9.387], [8.63, 1.677, 6.086], [0.04, 0.139, 1.398], [6.123, 0.168, 3.823], [9.043, 9.071, 6.689], [5.137, 10.706, 0.622], [7.138, 2.647, 1.264], [6.857, 4.895, 9.284], [5.961, 0.276, 7.573], [3.143, 2.044, 2.119]]}}, "structure_relaxed_by_dft": {"cubic_cell_side_angstrom": 10.76, "positions_angstrom": {"Hf": [[8.007, 5.64, 1.871], [6.306, 7.648, 7.404], [3.027, 8.5, 7.227], [3.121, 9.325, 3.695], [5.835, 7.49, 0.368], [3.979, 5.733, 5.402], [2.388, 8.207, 0.312], [10.436, 3.411, 1.293], [0.621, 6.966, 5.527], [6.399, 7.511, 4.159], [3.577, 1.834, 5.588], [0.543, 0.177, 4.652], [0.692, 10.063, 8.637], [0.859, 3.577, 4.794], [8.865, 5.061, 6.888], [4.764, 4.848, 1.704], [6.137, 3.54, 4.627], [9.503, 8.5, 3.165]], "O": [[0.306, 7.004, 3.509], [6.496, 5.177, 0.453], [5.866, 6.854, 9.234], [4.279, 8.873, 0.493], [3.834, 5.787, 3.297], [9.67, 3.092, 7.562], [6.938, 5.693, 7.307], [5.139, 9.12, 3.926], [4.88, 4.274, 9.062], [5.336, 0.716, 5.64], [2.813, 7.697, 9.172], [7.74, 1.283, 7.912], [9.788, 8.951, 1.26], [1.26, 9.812, 10.718], [4.284, 1.685, 7.668], [1.891, 2.87, 6.499], [2.564, 7.863, 5.185], [9.263, 1.686, 0.809], [10.322, 1.978, 4.945], [1.975, 5.359, 4.877], [7.994, 7.122, 0.346], [8.843, 5.33, 8.897], [2.542, 3.533, 9.502], [4.441, 3.78, 5.824], [10.44, 8.953, 4.948], [7.534, 3.031, 10.085], [2.544, 10.211, 8.174], [7.702, 3.606, 5.988], [1.466, 6.352, 0.414], [0.53, 1.369, 8.916], [10.428, 4.945, 5.632], [9.601, 7.007, 6.637], [10.282, 8.031, 9.388], [7.786, 8.907, 8.257], [9.555, 10.636, 9.877], [4.539, 2.422, 3.753], [3.385, 1.129, 0.254], [5.646, 0.801, 9.672], [1.437, 10.246, 2.906], [2.036, 1.977, 4.074], [10.284, 10.75, 6.833], [7.593, 9.152, 3.384], [2.56, 10.573, 5.314], [5.115, 2.864, 0.874], [7.833, 10.577, 5.712], [6.63, 0.7, 1.924], [1.03, 1.864, 1.548], [9.865, 5.474, 1.009], [7.399, 1.894, 4.219], [5.035, 9.274, 7.702], [3.364, 6.192, 7.31], [10.473, 3.572, 10.052], [7.482, 8.045, 5.79], [6.443, 4.104, 2.689], [4.992, 7.464, 5.874], [2.891, 4.042, 1.731], [6.694, 9.355, 0.177], [9.834, 10.704, 3.175], [0.983, 8.414, 7.167], [1.044, 5.371, 8.524], [0.597, 4.238, 2.918], [4.064, 6.214, 0.33], [8.37, 6.761, 3.456], [6.039, 6.771, 2.238], [2.566, 7.898, 2.321], [6.002, 5.545, 4.721], [4.043, 0.129, 2.535], [8.675, 3.689, 2.203]], "Zr": [[1.874, 5.902, 2.6], [0.96, 3.226, 8.287], [3.125, 5.6, 9.208], [4.221, 2.369, 9.618], [10.468, 6.072, 9.911], [8.583, 8.881, 10.264], [9.165, 1.873, 9.37], [8.608, 1.731, 6.02], [10.727, 0.109, 1.309], [6.528, 0.035, 3.963], [9.083, 9.038, 6.622], [5.102, 10.69, 0.708], [7.187, 2.551, 1.353], [6.783, 4.896, 9.245], [5.86, 0.346, 7.647], [3.066, 2.001, 2.172]]}}, "run_times": ["melt and quench on the learned potential PET-MAD-S 1.6 (with VASP's single points, to correct its pressure), 4 runs (102 atoms): 6,492 to 8,487 s each on 4 vCPUs (AMD EPYC, Intel Xeon).", "r²SCAN+rVV10 relaxation in VASP, 6 runs (102 atoms): 265 to 737 s each on 16 vCPUs (AMD EPYC, Intel Xeon).", "r²SCAN response to a field in VASP, 4 runs (102 atoms): 1,062 to 2,627 s each on 16 vCPUs (AMD EPYC, Intel Xeon).", "r²SCAN+rVV10 force constants in VASP, 4 runs (102 atoms): 461 to 598 s each on 16 vCPUs (Intel Xeon).", "r²SCAN+rVV10 elastic constants in VASP, 6 runs (102 atoms): 840 to 8,031 s each on 16 vCPUs (AMD EPYC, Intel Xeon).", "HSE06 levels in VASP, 4 runs (102 atoms): 199 to 221 s each on 16 vCPUs (AMD EPYC).", "r²SCAN optical spectrum in VASP, 4 runs (102 atoms): 927 to 1,144 s each on 16 vCPUs (AMD EPYC).", "melt and quench on the learned potential PET-MAD-S 1.6, 2 runs (102 atoms): 3,666 to 9,513 s each on 4 vCPUs (AMD EPYC, Intel Xeon)."]}